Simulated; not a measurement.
{"formula": "SnBr2", "space_group": "P6_3/m", "property": "Bader charges", "method": {"name": "r²SCAN+rVV10, with Bader's analysis of the density", "program": "our DFT code", "known_error": "In our tests on over 100 crystals, our DFT code's and VASP's mean charges of an element differed by 0.01 e in the median, and by about 0.3 e at most, in perchlorates, where our DFT code's match a calculation with all the electrons."}, "notes": ["Sites are numbered by element in the order of the structure's list, and are given only where an element's atoms differ by 0.05 e or more.", "A Bader charge is not an oxidation state: in a salt it's usually smaller, and in an alloy it also counts how the atoms share the space.", "Our own script averages the atoms' charges, and gives any maximum of the density on a bond between two like atoms of a non-metal or metalloid to those atoms.", "The values leave out spin–orbit coupling.", "The remaining notes are on the crystal's structure and ground state.", "The gap of a halide in r²SCAN+rVV10 is typically 25 to 35% too narrow, by our tests."], "values": {"mean_charges_e": {"Sn": 1.19, "Br": -0.6}, "charges_of_unlike_sites_e": {"Br1": -0.57, "Br2": -0.62}, "mean_basin_volumes_Å3": {"Sn": 24.3, "Br": 34.3}}, "structure": {"cell": {"a": 12.351, "c": 4.326}, "sites": [["Sn", "6h", 0.1061, 0.4138, 0.25], ["Br", "6h", 0.2417, 0.2344, 0.25], ["Br", "6h", 0.5177, 0.1358, 0.25]], "relaxed_in": "r²SCAN+rVV10", "starting_structure": "a calculated one from the Materials Project"}, "ground_state": {"method": "r²SCAN+rVV10", "program": "our DFT code", "energy_above_hull_meV_per_atom": 0, "magnetic_order": "none"}, "notes_on_the_results": {"notes": ["The basins leave out 3% of the cell, where the density is under 0.001 electrons per bohr³."]}, "run_times": {"this_property": ["Our DFT code, r²SCAN+rVV10 single point with Bader charges (18 atoms, 81 k-points): 16 s on 16 vCPUs (AMD EPYC)."]}}